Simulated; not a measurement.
{"formula": "BaCu4S3", "space_group": "Cmcm", "property": "point defect", "of": {"defect": "S vacancy", "site": ["S", "8f", 0, 0.3504, 0.5513]}, "method": {"name": "r²SCAN supercell at one k-point, searched from several starting structures in PBEsol, corrected for its size, and set against HSE06's band edges", "program": "VASP 6.6.1, with our DFT code for the band edges and the permittivity, and pydefect 0.10.1 for the correction", "known_error": "Seven anion vacancies' levels were 0.6 eV from measured ones on average; formation energies were 0.5 eV off for Schottky and Frenkel pairs, nearly all in halides, and a like calculation of neutral oxygen vacancies was 0.8 eV off."}, "notes": ["The remaining notes are on the crystal's structure and ground state.", "r²SCAN puts Cu's and Ag's filled d levels too high, so such a compound's gap is typically 0.6 to 1.1 eV too narrow, and can close."], "caution": "Some of these results are doubtful; see the notes after them.", "values": {"host_band_gap_eV": 0.88, "stable_charges": [0], "further_charges_may_be_stable": true, "transition_levels": [], "formation_energy_with_fermi_level_at_valence_band_top_eV": {"0": 1.72}, "formation_energy_with_fermi_level_in_mid_gap_eV": 1.72, "growth_for_these_energies": {"favours_the_defect": "most", "chemical_potentials_from_elements_at_0_K_eV": {"S": -0.73}, "in_equilibrium_with": ["the phases into which the crystal would decompose, in its place", "elemental Cu", "solid BaCu₃S₃ from Alexandria", "solid BaCu₂S₂ from our own calculations"]}, "opposite_growth": {"chemical_potentials_from_elements_at_0_K_eV": {"S": -0.67}, "in_equilibrium_with": ["the phases into which the crystal would decompose, in its place", "elemental Cu", "solid Cu₃S₂ (structure by analogy)"], "adds_to_formation_energy_eV": 0.06}}, "structure": {"cell": {"a": 3.93, "b": 14.476, "c": 10.099}, "sites": [["Ba", "4c", 0, 0.2544, 0.25], ["Cu", "8f", 0, 0.092, 0.5218], ["Cu", "8f", 0, 0.5026, 0.1267], ["S", "4c", 0, 0.9422, 0.25], ["S", "8f", 0, 0.3504, 0.5513]], "relaxed_in": "r²SCAN", "starting_structure": "a measured one from the Crystallography Open Database"}, "ground_state": {"method": "r²SCAN", "program": "our DFT code", "energy_above_hull_meV_per_atom": 9, "magnetic_order": "none"}, "notes_on_the_results": {"notes": ["The perfect crystal gains by a distortion that a defect or a carrier set off in another calculation, so it is probably unstable at 0 K, and these numbers are for the undistorted form.", "Charges from +2 to 0 were calculated, in a supercell of 80 atoms whose images lie 10.1 Å apart. There, at one mean-value k-point, away from Γ, VASP relaxed six defect structures with PBEsol, and then, with r²SCAN, the best at each charge that the defect held. A relaxation stops, often at its first step in the second functional, once it is predicted to gain under 4 meV more in the first or 8 meV in the second, and that gain is counted. One that runs out of steps may have up to 50 meV left. The size correction (after Kumagai and Oba) uses a static permittivity of 14 to 29 by axis, from our DFT code's perturbation theory with r²SCAN. That functional gives this crystal a direct gap of only 0.46 eV, so the permittivity is a rough one, from a coarse k-mesh that avoids the points of high symmetry. Of two sites it is on the one that is lowest at a charge of +2, by 0.44 eV in PBEsol. Its other charges were started only there, and on another site its levels may differ.", "Aligned by the mean electrostatic potential, HSE06's valence-band top lies 0.63 eV below r²SCAN's, and its conduction-band bottom 0.08 eV above r²SCAN's, whose gap is 0.18 eV with the supercell's settings. Unless it is said below, a deep level stays put while those edges move, so its depth changes by that edge's shift.", "The defect seems to be neutral at every Fermi level, with no level in the gap.", "At a charge of 0, its 3 nearest Cu (at first 2.26 Å away) move about 0.25 Å inwards.", "These energies put the crystal 9 meV per atom above its competing phases of other formulas, which is within the functional's error, so it is taken as level with them, which narrows the chemical potentials' range or fixes them.", "No run was made at a negative charge, since the search stops where PBEsol shows no level of the defect's own for more electrons, so such a state isn't ruled out.", "A separate search, for the crystal's doping limits, found this defect lower, with a formation energy at the valence-band top of 1.36 eV at a charge of +2, though perhaps on another site. So a stable charge or a level may be missing or wrong here."]}, "run_times": {"this_property": ["Our DFT code, r²SCAN single point (16 atoms, 48 k-points): 18 s on 4 vCPUs (AMD EPYC).", "Our DFT code, HSE06 single point with band energies (16 atoms, 81 k-points, bands at 1 k-point): 3.9 min on 16 vCPUs (AMD EPYC).", "Our DFT code, HSE06 single point (16 atoms, 81 k-points): 3.2 min on 16 vCPUs (AMD EPYC).", "Our DFT code, r²SCAN single point with band energies (16 atoms, 81 k-points, bands at 4 k-points): 20 s on 4 vCPUs (AMD EPYC).", "Our DFT code, r²SCAN DFPT permittivity and Born charges with their ground state (16 atoms, 48 k-points): 6.2 min on 16 vCPUs (AMD EPYC).", "Our DFT code, r²SCAN DFPT Γ-point phonons with their ground state (16 atoms, 48 k-points): 50 min on 16 vCPUs (AMD EPYC).", "pydefect, finite-size charge corrections, 4 runs: 3 to 4 s each on 4 vCPUs, summing to 14 s.", "Its runs, timed or not, include those on the perfect crystal, and any on an element, but not those behind its hull of competing phases."]}}